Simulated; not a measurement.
{"formula": "Zn2Ti3O8", "space_group": "P4_332", "property": "point defect", "of": {"defect": "Ti on Zn's site"}, "method": {"name": "HSE06 supercell at one k-point, with the atoms held where r²SCAN left them after a search in PBEsol, and corrected for its size", "program": "VASP 6.6.1, with our DFT code for the band gap and the permittivities, and pydefect 0.10.1 for the correction", "known_error": "This sort of defect wasn't checked systematically, but donors' levels deeper than 0.1 eV were 0.3 eV from measured ones on average, and anion vacancies' 0.5 eV."}, "notes": ["Charges from +2 to 0 were calculated, in a supercell of 104 atoms whose images lie 11.8 Å apart. There, at one mean-value k-point, away from Γ, VASP relaxed ten defect structures with PBEsol, and then, with r²SCAN, the best at each charge that the defect held. A relaxation stops, often at its first step in the second functional, once it is predicted to gain under 4 meV more in the first or 8 meV in the second, and that gain is counted. One that runs out of steps may have up to 50 meV left. The size correction (after Kumagai and Oba) uses a static permittivity of 23.", "Where Ti has a partly filled d or f shell, its levels are less sure, since its structures and spins come from semilocal functionals, and a hybrid too can misplace such a shell.", "Only the nearest neighbours are listed, so longer bonds may be left out.", "In such a compound of Ti, HSE06's gap may be too wide as well as too narrow, and the levels' depths err with it.", "The remaining notes are on the crystal's structure and ground state.", "In a wide-gap oxide of Ti, V, Nb, Ta, Mo or W, the gap in r²SCAN is typically 0 to 15% below the measured edge of absorption, by our tests."], "caution": "Some of these results are doubtful; see the notes after them.", "structure": {"cell": {"a": 8.375}, "sites": [["Zn", "8c", 0.2565, 0.2565, 0.2565], ["Ti", "12d", 0.125, 0.3628, 0.8872], ["O", "8c", 0.3916, 0.3916, 0.3916], ["O", "24e", 0.1071, 0.1397, 0.3911]], "relaxed_in": "r²SCAN", "starting_structure": "a calculated one from the Open Quantum Materials Database"}, "values": {"host_band_gap_eV": 4.42, "stable_charges": [2, 1, 0], "further_charges_may_be_stable": true, "transition_levels": [{"charges": "+2/+1", "above_valence_band_eV": 3.87, "below_conduction_band_eV": 0.54}, {"charges": "+1/0", "above_valence_band_eV": null, "below_conduction_band_eV": null}]}, "ground_state": {"method": "r²SCAN", "program": "our DFT code", "energy_above_hull_meV_per_atom": 0, "magnetic_order": "none"}, "notes_on_the_results": {"notes": ["VASP then ran HSE06 on two of the defect's structures and on the perfect cell, with the atoms held. Those are the states that were stable in r²SCAN or might become so, with any other spin that lay lowest in PBEsol but that neither of the two could hold, and the hybrid hasn't tested any other charge. The valence-band top is the perfect cell's highest level, moved by r²SCAN's step from its k-point to the true top, and the gap of 4.4 eV is HSE06's by our DFT code.", "As the Fermi level rises through the gap, the defect's charge goes from +2 to +1, then 0. (+2/+1) lies 3.87 eV above the valence-band top and 0.54 eV below the conduction-band bottom. (+1/0) isn't settled: at a charge of 0, a further electron may well be held like the one before it, but this method can't show by how much. It isn't known whether the defect can turn negative.", "Counting from the valence-band top, the study from r²SCAN's energies, in the same gap, has (+2/+1) at 3.92 eV; (+1/0) not settled. That study's energy at a charge of +1 isn't plain r²SCAN's, whose self-interaction tends to spread a carrier. The trapped electron's energy is taken from its orbital, as calculated in the same structure without that carrier.", "At a charge of +2, it has 4 O at 1.83 Å, where Zn had 4 O at 1.95 Å. At a charge of +1, with one unpaired electron and 83% of the atoms' spin on one Ti, it has 4 O at 1.80 to 1.85 Å, where Zn had 4 O at 1.95 Å.", "At a charge of +1, HSE06 leaves a force of 0.9 eV/Å, net of any in the perfect cell, on an atom, so that state might gain up to some tenths of an eV by relaxing. With self-interaction taken out, the study in r²SCAN traps an electron 0.50 eV from the conduction-band bottom, at a charge of +1. Methods can differ by half an eV or more on such a carrier, even on one structure.", "The remaining notes are on the crystal's structure and ground state.", "Learned potentials relaxed some other structures of this formula and put them higher, and DFT didn't calculate them, so one may still be lower."]}, "run_times": {"this_property": ["Our DFT code, r²SCAN single point (52 atoms, 3×3×3 k-mesh): 46 s on 4 vCPUs (Intel Xeon Platinum 8259CL).", "Our DFT code, HSE06 single point with band energies (52 atoms, 3×3×3 k-mesh, bands at 1 k-point): 3.3 min on 32 vCPUs (AMD EPYC).", "Our DFT code, r²SCAN single point with band energies (52 atoms, 32 k-points, bands at 4 k-points): 13 s on 16 vCPUs (AMD EPYC).", "Our DFT code, r²SCAN DFPT Γ-point phonons, permittivity and Born charges with their ground state (52 atoms, 3×3×3 k-mesh, further k-points of its own for the field's response): 6.8 min on 4 vCPUs (AMD EPYC 9R45).", "pydefect, finite-size charge corrections, 16 runs: 2 to 4 s each on 4 vCPUs (AMD EPYC), summing to 42 s.", "Its runs, timed or not, include those on the perfect crystal, and the semilocal search for the defect's structures."]}}